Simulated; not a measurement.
{"formula": "Ta2NiB2", "space_group": "Immm", "property": "orbital make-up of the electronic states", "method": {"name": "r²SCAN, with Löwdin's projections of the states", "program": "our DFT code", "known_error": "In our tests on 61 crystals, our DFT code and VASP agreed within 0.05 eV on a centre and 1 point on a share nine times in ten, but another choice of orbitals often changes a share by 10 to 60% of itself, and typically moves a centre by 0.1 eV, or by 0.3 for an early metal's d and 0.7 for a metal's p."}, "notes": ["Our DFT code projects the states on free atoms' orbitals, made orthogonal by Löwdin's method, and our own script averages over energy, so counts and shares are approximate.", "A shell's centre is the mean energy of the middle 80% of its filled states, over all its element's atoms, and its marks are the means around their 10% and 90% points. Its count includes its share of the bonds, so a formally empty shell has one too.", "Energies are from the Fermi level, and states are counted down to −12 eV, or −17 for Ta 5d and B 2p. A shell may have gaps between its marks, so its centre is a mean and needn't be a level. Weight in a distant band can pull a mark far out, and the centre too.", "Densities of states are of both spins, and are converged to about 5%, except beside narrow peaks and in dips. Those at the Fermi level are averaged over about 0.1 eV, so beside a steep edge they take in its tail.", "The rest of the states lies in shells that aren't named, such as most elements' outer s, or in no orbital, as between the atoms. Most metals' empty p shells aren't projected on, so their neighbours' counts and shares take in part of that weight.", "These states are calculated without spin–orbit coupling, which would split Ta 5d."], "structure": {"cell": {"a": 3.246, "b": 4.663, "c": 7.263}, "sites": [["Ta", "4i", 0, 0, 0.2941], ["Ni", "2b", 0, 0.5, 0.5], ["B", "4g", 0, 0.3015, 0]], "relaxed_in": "r²SCAN", "starting_structure": "a calculated one from the Alexandria database"}, "values": {"filled_shells": {"Ta 5d": {"electrons_per_atom": 4.0, "centre_eV": -3.02, "lower_mark_eV": -7.2, "upper_mark_eV": -0.6}, "Ni 3d": {"electrons_per_atom": 8.7, "centre_eV": -2.75, "lower_mark_eV": -4.5, "upper_mark_eV": -0.9}, "B 2p": {"electrons_per_atom": 2.6, "centre_eV": -4.2, "lower_mark_eV": -7.9, "upper_mark_eV": -1.5}}, "states_at_the_fermi_level_per_eV_per_atom": 0.42, "mean_states_per_eV_per_atom_in_ranges_from_the_fermi_level": {"−1.5 to 0 eV": 0.58, "−0.3 to 0 eV": 0.43, "0 to 0.3 eV": 0.42, "0 to 1.5 eV": 0.28}, "shares_at_the_fermi_level_percent": {"Ta 5d": 50, "Ni 3d": 33, "B 2p": 13, "the rest": 4}, "states_at_the_fermi_level_per_eV_per_atom_of_its_element": {"Ta 5d": 0.53, "Ni 3d": 0.7, "B 2p": 0.14}}, "ground_state": {"method": "r²SCAN", "program": "our DFT code", "energy_above_hull_meV_per_atom": 29, "magnetic_order": "none"}, "notes_on_the_results": {"notes": ["Within 1.5 eV of the Fermi level the density of states, per eV and atom and averaged over about 0.1 eV, is highest (0.71) at the lower end of that range. Within 1.5 eV of the Fermi level it is lowest (0.10) at +1.35 eV."]}, "run_times": {"this_property": ["Our DFT code, r²SCAN single point with density of states (5 atoms, 13×13×13 k-mesh, 25×25×25 k-mesh for the density of states): 23 s on 16 vCPUs (AMD EPYC)."]}}